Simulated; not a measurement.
{"material": "amorphous SiO₂/largely crystalline HfO₂ with an oxide layer of 50% Be and 50% La, at 3.6×10¹⁴ cations/cm²", "family": "thinner and thicker dipole layers between amorphous silica and largely crystalline hafnia", "design": {"dopant": "La", "codopant": "Be", "share": 50, "cations": 4}, "added_cations_1e14_per_cm2": {"Be": 1.81, "La": 1.81}, "method": "Learned potentials made this structure. NEP89 quenched the two films, and PET-MAD relaxed them, and then, with every mass set to 25 u, melted the middle of the stack at 5000 K, held it at 3200 K for 4.5 ps, cooled it to 1400 K in 9 ps and then to 100 K, and relaxed it. r²SCAN at 500 eV (PAW, Γ point, dipole correction) then relaxed it for up to 12 steps, towards 0.12 eV/Å. Atoms tagged 0 stayed where the potentials put them, and those tagged 2 moved as one body. The undoped stacks' and crystalline oxides' values were calculated beforehand in the DFT code, with the same PAW files. A threshold shift is the vacuum step of a blank, which is the same stack with a layer of HfO₂, less this stack's. The blank's layer has as many cations as this one. What HSE06 adds to the blank is taken from a blank with eight. No cell was tested for whether bonds still join the silica to the hafnia.", "check_against_measurements": "At this dose the method failed its check. With La, Al and Y, mean shifts from the blank were 0.165 V off, where predicting no shift gives 0.166, though the three came out in the measured order. From the stack with no layer, which wasn't the check's zero, they were 0.05 V off. The measured values were interpolated or scaled from other doses, and the other elements and quantities are unchecked at this one. No measured shift was compared for Be. Measured with La alone, in other stacks: −55 mV for each 10¹⁴/cm² (Suarez-Segovia et al., IEEE Electron Device Letters), and −0.35 V from a cap of unknown dose (Sato et al., VLSI Symposium 2008).", "limits": "There is no silicon channel, gate metal or fixed charge, and the layer was put at the interface by hand. The potentials have no explicit long-range electrostatics. PET-MAD's energies favour large dipoles more than r²SCAN's do, so it probably exaggerates differences between layers. The slab's free faces can set its gap. The melt's height is fixed by an assumed volume for each oxide, which the added thickness mostly repeats.", "note": "This is one small glass. Its step scatters from glass to glass by 0.6 to 1.2 V, depending on the layer, so only the mean of many is a prediction. A state's shares are as the DFT code divides it among the atoms, and another division would give other shares.", "zero_of_the_shifts": "The blank only adds HfO₂ to HfO₂, which should shift nothing, yet its vacuum step lies 0.21 ± 0.05 V from that of the stack with no layer, for an unknown cause. So the zero of these shifts is unsure by about that much, and those from the blank were mostly more negative than the measured ones.", "threshold_shift_of_all_cells_V": {"mean": -0.301, "standard_error": 0.077, "cells": 127, "mean_from_the_stack_with_no_layer": -0.089}, "r2SCAN": {"vacuum_step_hafnia_less_silica_eV": -1.889, "slab_gap_eV": 3.973, "highest_filled_state_shares": {"Si": 0.03, "O": 0.94, "Hf": 0.0, "Be": 0.02, "La": 0.0}, "lowest_empty_state_shares": {"Si": 0.01, "O": 0.38, "Hf": 0.61, "Be": 0.0, "La": 0.0}, "threshold_shift_V": 0.446, "largest_force_left_eV_per_angstrom": 0.332, "dopants": {"Be": {"effective_coordination_number": 3.15, "oxygen_bond_angstrom": 1.577, "share_of_its_oxygens_on_Si": 1.0, "share_of_its_oxygens_on_Hf": 0.0}, "La": {"effective_coordination_number": 4.7, "oxygen_bond_angstrom": 2.398, "share_of_its_oxygens_on_Si": 0.73, "share_of_its_oxygens_on_Hf": 0.64}}, "Si_O_Si_bridges": 39, "oxygens_on_one_Si": 18, "O_O_bonds": 0}, "structure_from_the_learned_potentials": {"cell_angstrom": [10.5, 10.5, 28.0], "elements": "Si O O O O O O Si O Si O O Si O Si Si O O O O O O O Si O Si Si Si O Si O O Si O Si O O O Si Si O O O O O O Si Si O O O O O O Si Si O O O O O Si Si O O O O Si O Si O Si Hf O O Hf O O Hf Hf Hf O O Hf O O Hf O O O O O O Hf Hf O O Hf O O O O O O O O Hf O O Hf O O Hf Hf O O Hf O O O O O O Hf O Hf O O O Hf O O O Hf Hf Hf Hf O O O O O Hf Hf O Be O O La O O Be La", "tags": "111010101010111010011001010101100011111010010110000111001101001101000001211112221112221121212212111211121112221221221211222121111212212121212222111111111", "positions_angstrom": [[7.146, 3.695, 12.032], [2.734, 9.922, 11.481], [8.957, 5.516, 15.917], [4.388, 4.452, 6.375], [0.399, 6.313, 13.859], [7.135, 4.186, 6.308], [3.063, 2.11, 12.378], [8.097, 5.47, 6.684], [7.579, 4.24, 13.543], [2.338, 1.19, 6.12], [6.577, 1.179, 10.094], [5.652, 2.505, 7.753], [5.808, 7.666, 9.917], [7.232, 6.892, 9.883], [7.677, 9.01, 13.325], [0.326, 8.301, 8.745], [6.535, 8.052, 13.971], [5.387, 7.601, 8.353], [7.51, 8.94, 7.286], [9.412, 0.206, 11.653], [6.635, 2.358, 16.233], [2.685, 3.723, 8.088], [7.8, 0.941, 7.877], [1.572, 5.819, 12.763], [9.202, 10.196, 5.731], [9.304, 1.636, 12.428], [0.176, 9.542, 6.062], [10.47, 5.531, 15.212], [9.549, 5.746, 5.983], [3.314, 0.929, 11.278], [8.443, 8.267, 12.112], [5.148, 8.707, 6.091], [6.307, 1.23, 8.524], [0.181, 9.492, 7.676], [1.904, 8.523, 11.313], [5.394, 2.202, 13.948], [9.621, 8.624, 9.808], [4.83, 6.948, 10.955], [7.329, 5.356, 9.394], [5.132, 10.328, 6.347], [1.067, 6.041, 16.331], [1.743, 5.409, 6.147], [5.978, 4.854, 8.589], [2.398, 7.168, 12.138], [0.517, 6.892, 7.954], [3.374, 1.528, 9.781], [5.3, 1.68, 15.421], [0.481, 6.482, 6.38], [0.49, 7.967, 5.595], [2.345, 2.781, 5.662], [3.814, 0.568, 5.802], [6.008, 9.194, 10.426], [1.665, 8.326, 9.718], [6.979, 10.308, 12.601], [2.765, 4.144, 6.517], [6.256, 7.944, 7.022], [7.649, 4.572, 10.763], [4.862, 0.774, 11.793], [8.501, 5.274, 8.259], [5.52, 3.676, 11.97], [6.557, 0.323, 5.684], [7.849, 10.387, 6.615], [6.196, 0.066, 11.218], [0.497, 8.75, 12.053], [1.267, 0.123, 5.49], [1.116, 2.709, 9.869], [5.297, 0.058, 7.973], [2.272, 2.344, 8.833], [1.971, 1.234, 7.703], [5.749, 4.013, 7.199], [7.004, 6.656, 6.404], [9.601, 9.11, 11.36], [9.981, 2.195, 22.075], [4.726, 7.664, 17.327], [7.542, 0.452, 18.847], [6.442, 2.177, 18.354], [9.275, 2.137, 16.754], [3.583, 3.944, 22.501], [2.141, 7.442, 20.98], [4.732, 5.692, 22.068], [1.147, 9.303, 18.28], [6.579, 5.569, 17.006], [4.84, 3.707, 18.385], [9.98, 5.694, 22.083], [5.981, 5.693, 20.483], [6.023, 0.442, 22.449], [3.349, 2.349, 17.954], [7.505, 3.968, 18.865], [8.832, 7.445, 22.51], [1.897, 0.614, 18.794], [8.835, 0.451, 22.51], [7.376, 8.887, 16.674], [8.833, 3.943, 22.505], [4.73, 9.19, 22.073], [8.269, 9.016, 18.328], [0.731, 9.187, 20.498], [8.734, 9.52, 14.424], [8.396, 3.415, 15.173], [1.5, 2.458, 16.888], [0.774, 3.946, 22.448], [9.718, 7.378, 18.223], [7.247, 7.264, 18.894], [2.063, 8.935, 16.618], [3.259, 9.191, 20.686], [1.958, 3.782, 18.926], [2.754, 5.086, 13.643], [1.251, 5.636, 18.378], [8.51, 2.195, 20.686], [0.775, 0.444, 22.448], [7.396, 7.444, 20.976], [0.167, 2.462, 12.336], [3.583, 7.442, 22.5], [9.982, 9.194, 22.085], [5.2, 5.762, 18.327], [8.51, 9.196, 20.699], [3.255, 5.693, 20.684], [5.663, 8.655, 15.731], [0.738, 2.193, 20.492], [4.819, 1.098, 18.227], [4.11, 7.513, 14.795], [0.729, 5.697, 20.496], [3.262, 2.191, 20.691], [6.024, 3.949, 22.448], [0.176, 2.506, 18.245], [3.584, 0.44, 22.504], [2.971, 7.23, 16.346], [1.021, 4.857, 11.638], [3.89, 2.296, 16.004], [10.412, 3.933, 14.864], [7.398, 0.445, 20.982], [1.952, 7.486, 18.866], [8.508, 5.695, 20.695], [6.023, 7.439, 22.444], [8.376, 5.728, 17.97], [7.394, 3.946, 20.976], [9.646, 0.357, 15.552], [4.73, 2.192, 22.08], [8.896, 1.728, 14.103], [5.984, 2.199, 20.498], [9.932, 10.05, 17.529], [0.774, 7.445, 22.458], [5.984, 9.188, 20.491], [2.145, 3.942, 20.975], [2.147, 0.441, 20.977], [0.833, 0.586, 14.814], [4.766, 2.392, 12.592], [10.069, 4.441, 18.212], [7.987, 2.335, 11.833], [1.876, 2.564, 14.367], [3.245, 5.619, 17.594], [5.291, 0.053, 15.539], [0.785, 3.396, 11.182], [4.802, 6.084, 12.943]]}, "structure_after_r2SCAN": {"cell_angstrom": [10.5, 10.5, 28.0], "elements": "Si O O O O O O Si O Si O O Si O Si Si O O O O O O O Si O Si Si Si O Si O O Si O Si O O O Si Si O O O O O O Si Si O O O O O O Si Si O O O O O Si Si O O O O Si O Si O Si Hf O O Hf O O Hf Hf Hf O O Hf O O Hf O O O O O O Hf Hf O O Hf O O O O O O O O Hf O O Hf O O Hf Hf O O Hf O O O O O O Hf O Hf O O O Hf O O O Hf Hf Hf Hf O O O O O Hf Hf O Be O O La O O Be La", "tags": "111010101010111010011001010101100011111010010110000111001101001101000001211112221112221121212212111211121112221221221211222121111212212121212222111111111", "positions_angstrom": [[7.036, 3.656, 11.934], [2.696, 9.89, 11.47], [8.706, 5.402, 15.763], [4.388, 4.452, 6.375], [0.138, 6.232, 13.725], [7.135, 4.186, 6.308], [2.947, 2.087, 12.283], [8.097, 5.47, 6.684], [7.37, 4.195, 13.465], [2.338, 1.19, 6.12], [6.534, 1.145, 10.094], [5.652, 2.505, 7.753], [5.782, 7.662, 9.907], [7.201, 6.882, 9.904], [7.598, 8.913, 13.273], [0.326, 8.301, 8.745], [6.478, 7.913, 13.889], [5.387, 7.601, 8.353], [7.51, 8.94, 7.286], [9.256, 0.158, 11.569], [6.403, 2.214, 16.082], [2.685, 3.723, 8.088], [7.8, 0.941, 7.877], [1.51, 5.836, 12.866], [9.202, 10.196, 5.731], [9.164, 1.571, 12.37], [0.176, 9.542, 6.062], [10.2, 5.398, 15.059], [9.549, 5.746, 5.983], [3.266, 0.888, 11.223], [8.378, 8.203, 12.052], [5.148, 8.707, 6.091], [6.307, 1.23, 8.524], [0.181, 9.492, 7.676], [1.832, 8.515, 11.313], [5.17, 2.335, 13.872], [9.587, 8.566, 9.773], [4.776, 6.949, 10.921], [7.324, 5.361, 9.38], [5.132, 10.328, 6.347], [0.806, 5.855, 16.169], [1.743, 5.409, 6.147], [5.978, 4.854, 8.589], [2.262, 7.125, 12.104], [0.517, 6.892, 7.954], [3.39, 1.508, 9.741], [5.074, 1.595, 15.255], [0.481, 6.482, 6.38], [0.49, 7.967, 5.595], [2.345, 2.781, 5.662], [3.814, 0.568, 5.802], [5.956, 9.179, 10.427], [1.647, 8.33, 9.716], [6.887, 10.239, 12.615], [2.765, 4.144, 6.517], [6.256, 7.944, 7.022], [7.638, 4.567, 10.742], [4.803, 0.767, 11.782], [8.501, 5.274, 8.259], [5.418, 3.632, 11.78], [6.557, 0.323, 5.684], [7.849, 10.387, 6.615], [6.138, 0.045, 11.218], [0.424, 8.79, 12.03], [1.267, 0.123, 5.49], [1.124, 2.689, 9.877], [5.297, 0.058, 7.973], [2.272, 2.344, 8.833], [1.971, 1.234, 7.703], [5.749, 4.013, 7.199], [7.004, 6.656, 6.404], [9.52, 9.071, 11.309], [9.803, 1.956, 21.878], [4.538, 7.318, 16.948], [7.389, 0.251, 18.671], [6.258, 1.952, 18.172], [8.996, 2.008, 16.657], [3.405, 3.705, 22.305], [1.962, 7.204, 20.783], [4.553, 5.453, 21.871], [1.027, 9.004, 18.029], [6.402, 5.22, 16.831], [4.617, 3.453, 18.237], [9.801, 5.455, 21.887], [5.803, 5.454, 20.286], [5.845, 0.203, 22.253], [3.114, 2.034, 17.834], [7.352, 3.72, 18.692], [8.653, 7.207, 22.314], [1.847, 0.272, 18.614], [8.656, 0.212, 22.313], [7.149, 8.757, 16.539], [8.654, 3.704, 22.309], [4.552, 8.951, 21.877], [8.126, 8.828, 18.138], [0.552, 8.949, 20.302], [8.641, 9.398, 14.386], [8.12, 3.308, 15.098], [1.227, 2.151, 16.794], [0.596, 3.707, 22.252], [9.55, 7.211, 18.038], [7.068, 7.059, 18.695], [1.908, 8.534, 16.38], [3.08, 8.952, 20.489], [1.765, 3.561, 18.738], [2.615, 5.42, 14.036], [1.124, 5.432, 18.152], [8.332, 1.957, 20.49], [0.596, 0.206, 22.252], [7.218, 7.206, 20.78], [0.051, 2.354, 12.288], [3.404, 7.204, 22.304], [9.803, 8.955, 21.889], [4.966, 5.489, 18.076], [8.331, 8.958, 20.502], [3.077, 5.454, 20.488], [5.442, 8.575, 15.555], [0.559, 1.954, 20.296], [4.658, 0.844, 18.005], [4.008, 7.589, 14.459], [0.551, 5.458, 20.3], [3.083, 1.953, 20.495], [5.846, 3.71, 22.252], [-0.101, 2.367, 18.121], [3.405, 0.202, 22.308], [2.792, 6.855, 15.834], [1.29, 4.603, 11.897], [3.634, 2.094, 15.879], [10.169, 3.801, 14.743], [7.219, 0.207, 20.785], [1.804, 7.234, 18.724], [8.33, 5.457, 20.499], [5.844, 7.2, 22.248], [8.185, 5.538, 17.827], [7.216, 3.707, 20.78], [9.525, 0.27, 15.452], [4.551, 1.954, 21.884], [8.706, 1.637, 14.016], [5.805, 1.96, 20.301], [9.809, 9.867, 17.359], [0.595, 7.206, 22.261], [5.806, 8.95, 20.295], [1.967, 3.703, 20.779], [1.968, 0.203, 20.781], [0.678, 0.503, 14.643], [4.644, 2.407, 12.469], [9.888, 4.291, 18.025], [7.876, 2.302, 11.765], [1.679, 2.473, 14.281], [3.039, 5.353, 17.267], [5.117, -0.024, 15.245], [0.837, 3.259, 11.242], [4.818, 6.061, 12.866]]}, "run_times": ["melt and quench of 2 cells with the learned potential PET-MAD, 64 runs (153 atoms): 1,815 to 4,744 s each on 4 vCPUs (AMD EPYC, Intel Xeon).", "r²SCAN relaxation, 127 runs (153 atoms): 96 to 649 s each on 16 vCPUs (AMD EPYC, Intel Xeon).", "HSE06 single point, 4 runs (153 atoms): 370 to 755 s each on 16 vCPUs (AMD EPYC, Intel Xeon)."]}